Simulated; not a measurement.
{"formula": "Sr2CoTiO6", "space_group": "P4/mmm", "property": "band gap", "method": {"name": "HSE06, without phonons or spin–orbit coupling", "program": "dft", "known_error": "In our tests HSE06 and r²SCAN disagreed on which magnets are half-metals, as on Co₂MnSi and Co₂FeSi, and we have no test of one spin's gap against measurement."}, "notes": ["Those differ slightly, which adds to the error of any difference between the runs, and can by itself fail a check.", "HSE06 exaggerates a metal's splitting of the spins, and can make a half-metal of one that really has no such gap, or no moments.", "The calculation keeps the crystal's symmetry, so it could miss a gap that needs orbitals or charges to order, or atoms to pair.", "The remaining notes are on the crystal's structure and ground state.", "r²SCAN+U can choose the wrong magnetic order, or give one to a crystal that really has none."], "caution": "The crystal's structure or ground state is in some doubt; see the notes after the results.", "structure": {"cell": {"a": 3.906, "c": 7.613}, "sites": [["Sr", "2g", 0, 0, 0.2383], ["Co", "1c", 0.5, 0.5, 0], ["Ti", "1d", 0.5, 0.5, 0.5], ["O", "2e", 0, 0.5, 0.5], ["O", "2f", 0, 0.5, 0], ["O", "2h", 0.5, 0.5, 0.2437]], "relaxed_in": "r²SCAN+U (U = 2.3 eV on Co and 1.4 eV on Ti)", "starting_structure": "a guess, made by putting other elements into a known structure and scaling its cell"}, "values": {"band_gap_eV": 0.0, "gap_of_one_spin_eV": 1.58, "sizes_of_the_largest_moments_within_atomic_spheres_μB": {"Co": 2.63, "O": 0.11}}, "ground_state": {"method": "r²SCAN+U", "program": "dft", "energy_above_hull_meV_per_atom": 48, "band_gap_eV": 0.0, "magnetic_order": "ferromagnetic"}, "notes_on_the_results": {"notes": ["It is a half-metal in HSE06: the minority spin has a gap of 1.58 eV, with the Fermi level about 0.6 eV above the gap's lower edge.", "HSE06 was started in more than one way, since it can stay in whichever state of an open shell it begins with.", "The run that is given began from a filling of the orbitals that a search in PBEsol+U had found, from larger moments than r²SCAN+U's, with a U on the d or f orbitals in its semilocal first stage alone.", "It ends 30 meV per atom below the state that HSE06 reaches from r²SCAN+U's moments alone, on the same structure.", "In r²SCAN+U it is a half-metal too.", "The remaining notes are on the crystal's structure and ground state.", "The Co ions lie on a symmetry axis and, by a rough count from the net moment, may have their d level partly filled, and no run started from a Jahn–Teller distortion that alternates from ion to ion. So r²SCAN+U could have missed a gap that needs such a distortion, or an order of the orbitals or charges.", "The crystal comes out as a metal with its U, which suits insulators: a U favours moments, and an order of charges or orbitals that would open a gap can be missed."]}, "run_times": {"this_property": ["HSE06 single point with band energies, 6 runs (10 atoms, 128 k-points, bands at 3 k-points, spin-polarised): 2.8 to 6.2 min each on 16 vCPUs, summing to 23 min.", "PBEsol+U single point, 3 runs (10 atoms, 32 k-points, spin-polarised): 9 to 12 s each on 4 vCPUs (Intel Xeon), summing to 31 s.", "PBEsol+U search for the lowest filling of the orbitals, 2 runs (10 atoms, 32 k-points, spin-polarised, light settings): 44 s to 2.5 min each on 4 vCPUs (Intel Xeon).", "PBEsol+U single point, 3 runs (10 atoms, 32 k-points, spin-polarised): 10 to 20 s each on 4 vCPUs (Intel Xeon), summing to 41 s.", "PBEsol+U single point, 2 runs (10 atoms, 32 k-points, spin-polarised): 12 to 16 s each on 4 vCPUs (Intel Xeon).", "PBEsol+U single point (10 atoms, 32 k-points, spin-polarised): 3 s on 16 vCPUs (Intel Xeon).", "Together these used 6.5 vCPU-hours."]}}